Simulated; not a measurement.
{"formula": "Y4IrCl5", "space_group": "C2/m", "property": "plasma frequency and Fermi velocity", "method": {"name": "r²SCAN+rVV10", "program": "The DFT code and BoltzTraP2 26.3.1", "known_error": "In our tests on 28 metals, its plasma frequencies missed the measured ones by 13% in the median and were mostly too high, most of all in the magnets Fe and FeSn, at 1.7 and 2.6 times the measured."}, "notes": ["BoltzTraP2 interpolated the bands from 614 irreducible k-points. The sums over the Fermi surface are at 300 K, without spin–orbit coupling. The plasma frequency is Drude's, unscreened. All electrons are taken to have one mean free path λ, which isn't calculated. Correlations that make electrons heavier are left out.", "These are the figures of the magnetic order that is given, and can change much with that order.", "The remaining notes are on the crystal's structure and ground state.", "Without a U, r²SCAN+rVV10 can turn an insulating oxide or halide with moments into a metal.", "r²SCAN+rVV10 can give a metal moments that are too large, or that the real one lacks, and can choose the wrong order."], "caution": "The crystal's structure or ground state is in some doubt; see the notes after the results.", "structure": {"cell": {"a": 17.751, "b": 3.892, "c": 8.165, "beta": 105.6}, "sites": [["Y", "4i", 0.1557, 0, 0.0921], ["Y", "4i", 0.4961, 0, 0.7695], ["Ir", "2a", 0, 0, 0], ["Cl", "2c", 0, 0, 0.5], ["Cl", "4i", 0.3245, 0, 0.1442], ["Cl", "4i", 0.3242, 0, 0.664]], "relaxed_in": "r²SCAN+rVV10", "starting_structure": "a calculated one from the Alexandria database"}, "values": {"plasma_frequency_eV": 1.37, "rms_fermi_velocity_1e5_m_per_s": 2.35, "resistivity_times_mean_free_path_1e-16_ohm_m2": 71.5, "lowest_plasma_frequency_eV": 0.65, "highest_plasma_frequency_eV": 2.08, "resistivity_times_mean_free_path_along_best_axis_1e-16_ohm_m2": 36.6, "resistivity_times_mean_free_path_along_worst_axis_1e-16_ohm_m2": 187, "spin_polarisation_of_current_percent": -3}, "ground_state": {"method": "r²SCAN+rVV10", "program": "dft", "energy_above_hull_meV_per_atom": 33, "magnetic_order": "ferromagnetic", "kind_of_order_is_decided_in_this_method": false}, "notes_on_the_results": {"notes": ["The plasma frequency is 2.08 eV along b, 0.93 at 18° from a and 0.65 at 18° from the normal to the ab plane, with a root mean square of 1.37.", "The resistivity times λ is 36.6 × 10⁻¹⁶ Ω m² along b, 108 at 2° from [10−1] and 187 at 24° from the normal to the ab plane, with a harmonic mean of 71.5.", "The mean plasma frequency is 0.95 eV for the majority spin and 0.98 eV for the minority spin, which add in squares. In these sums the two spins have 0.04 and 0.31 states per eV and atom, with root-mean-square velocities of 4.84 and 1.79 × 10⁵ m/s. With one relaxation time, the current's spin polarisation is 3%, in favour of the minority spin.", "The remaining notes are on the crystal's structure and ground state.", "The magnetic order is undecided, since the lowest states are too close to rank with confidence."]}, "run_times": {"this_property": ["r²SCAN+rVV10 single point with band energies, 5 runs (10 atoms, 405 k-points, spin-polarised): from 43 s (bands at 320 k-points) to 72 s (bands at 614 k-points) on 16 vCPUs (Intel Xeon), summing to 4.5 min.", "BoltzTraP2, band interpolation and Boltzmann transport, 3 runs (10 atoms, 7 bands): from 3 s (239 irreducible k-points) to 5 s (614 irreducible k-points) on 4 vCPUs, summing to 12 s.", "Together these used 72 vCPU-minutes."]}}